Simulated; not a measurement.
{"formula": "Ba2YBiO6", "space_group": "Fm-3m", "property": "electronic permittivity and Born charges", "method": {"name": "HSE06 perturbation theory, with the ions held, on the structure from r²SCAN", "program": "dft", "known_error": "In our tests of HSE06 on 19 crystals without moments, the electronic permittivity was typically 2% from the measured one, and at worst 35% too low."}, "notes": ["The indices and the reflectance, at normal incidence, hold well below the gap and above the vibrations, and the polarisability is by Clausius and Mossotti's relation.", "Tensors have x along a and y in the plane of a and b, and a Born tensor is that of the atom at its site's listed position, with a row for each direction of the field.", "The values leave out spin–orbit coupling.", "The remaining notes are on the crystal's structure and ground state.", "A real form can lie above another if it is made at high pressure or temperature. DFT can also misrank two forms, as r²SCAN puts rutile above anatase, and hcp Co above bcc.", "The gap in r²SCAN is typically 20 to 30% too narrow, by our tests."], "caution": "Some of these results are doubtful; see the notes after them.", "values": {"electronic_permittivity": 4.05, "refractive_index": 2.01, "principal_refractive_indices": [2.013, 2.013, 2.013], "birefringence": 0.0, "reflectance_below_the_gap": 0.113, "electronic_polarisability_Å3_per_formula_unit": 19.2, "electronic_permittivity_tensor": [[4.05, 0, 0], [0, 4.05, 0], [0, 0, 4.05]], "born_charges_e": [{"site": "Ba", "mean": 2.71}, {"site": "Y", "mean": 4.45}, {"site": "Bi", "mean": 4.88}, {"site": "O", "mean": -2.46, "tensor": [[-3.51, 0, 0], [0, -1.93, 0], [0, 0, -1.93]]}]}, "structure": {"cell": {"a": 8.604}, "sites": [["Ba", "8c", 0.25, 0.25, 0.25], ["Y", "4a", 0, 0, 0], ["Bi", "4b", 0.5, 0.5, 0.5], ["O", "24e", 0.2571, 0, 0]], "relaxed_in": "r²SCAN", "starting_structure": "a measured one from the Crystallography Open Database"}, "ground_state": {"method": "r²SCAN", "program": "dft", "energy_above_hull_meV_per_atom": 7, "magnetic_order": "none"}, "notes_on_the_results": {"notes": ["The structure's stability wasn't tested in HSE06. In r²SCAN a vibration at Γ is imaginary, at 103i cm⁻¹.", "The remaining notes are on the crystal's structure and ground state.", "The crystal lies 7 meV per atom above another structure of this formula, one built by analogy with a form of Ba₂TbBiO₆, in space group C2/m."]}, "run_times": {"this_property": ["HSE06 single point (10 atoms, 3×3×3 k-mesh): 8 s on 16 vCPUs (AMD EPYC).", "HSE06 DFPT permittivity and Born charges with their ground state (10 atoms, 3×3×3 k-mesh): 28 s on 16 vCPUs (AMD EPYC).", "Together these used 9.6 vCPU-minutes."]}}